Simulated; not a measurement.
{"material": "amorphous SiO₂/largely crystalline HfO₂ with an oxide layer of 50% Al and 50% Ba", "family": "dipole layers between amorphous silica and largely crystalline hafnia", "design": {"dopant": "Ba", "codopant": "Al", "share": 50}, "added_cations_1e14_per_cm2": {"Al": 3.63, "Ba": 3.63}, "method": "Learned potentials made this structure. NEP89 quenched the two films, and PET-MAD relaxed them, and then, with every mass set to 25 u, melted the middle of the stack at 5000 K, held it at 3200 K for 4.5 ps, cooled it to 1400 K in 9 ps and then to 100 K, and relaxed it. r²SCAN at 500 eV (PAW, Γ point, dipole correction) then relaxed it for up to 12 steps, towards 0.12 eV/Å. Atoms tagged 0 stayed where the potentials put them, and those tagged 2 moved as one body. The undoped stacks' and crystalline oxides' values were calculated beforehand in the DFT code, with the same PAW files. A threshold shift is the vacuum step of a blank, which is the same stack with a layer of HfO₂, less this stack's.", "check_against_measurements": "This method missed its check: for six elements, differences between mean shifts were 0.32 V off, where 0.25 was allowed and predicting no change gives 0.44. That supports a large change's direction, and not its size. The other quantities are unchecked. Measured with Al alone, in other stacks: +40 mV for each 10¹⁴/cm² (Suarez-Segovia et al., IEEE Electron Device Letters), and +0.12 V for 0.56 nm of its oxide (Zheng et al., IEEE Transactions on Electron Devices, 2022). No measured shift was compared for Ba.", "limits": "There is no silicon channel, gate metal or fixed charge, and the layer was put at the interface by hand. The potentials have no explicit long-range electrostatics. PET-MAD's energies favour large dipoles more than r²SCAN's do, so it probably exaggerates differences between layers. The slab's free faces can set its gap. The melt's height is fixed by an assumed volume for each oxide, which the added thickness mostly repeats.", "note": "This is one small glass. Its step scatters from glass to glass by 0.6 to 1.2 V, depending on the layer, so only the mean of many is a prediction. A state's shares are as the DFT code divides it among the atoms, and another division would give other shares.", "zero_of_the_shifts": "The blank only adds HfO₂ to HfO₂, which should shift nothing, yet its vacuum step lies 0.26 ± 0.05 V from that of the stack with no layer, for an unknown cause. So the zero of these shifts is unsure by about that much, and those from the blank were mostly more negative than the measured ones.", "threshold_shift_of_all_cells_V": {"mean": -0.695, "standard_error": 0.081, "cells": 128, "mean_from_the_stack_with_no_layer": -0.43}, "r2SCAN": {"vacuum_step_hafnia_less_silica_eV": -1.338, "slab_gap_eV": 4.384, "highest_filled_state_shares": {"O": 0.93, "Si": 0.04, "Hf": 0.0, "Al": 0.0, "Ba": 0.02}, "lowest_empty_state_shares": {"O": 0.4, "Si": 0.0, "Hf": 0.59, "Al": 0.0, "Ba": 0.0}, "threshold_shift_V": 0.048, "largest_force_left_eV_per_angstrom": 0.064, "dopants": {"Al": {"effective_coordination_number": 4.16, "oxygen_bond_angstrom": 1.782, "share_of_its_oxygens_on_Si": 0.8, "share_of_its_oxygens_on_Hf": 0.2}, "Ba": {"effective_coordination_number": 6.18, "oxygen_bond_angstrom": 2.8, "share_of_its_oxygens_on_Si": 0.73, "share_of_its_oxygens_on_Hf": 0.38}}, "Si_O_Si_bridges": 39, "oxygens_on_one_Si": 18, "O_O_bonds": 0}, "structure_from_the_learned_potentials": {"cell_angstrom": [10.5, 10.5, 29.0], "elements": "O Si O Si O O O Si Si Si Si O O O O O O O Si O O O O O O O O Si Si O O O Si Si Si Si O O O O O Si O Si Si O O Si O O O Si Si Si O O Si O O O O O O O O O O Si Si O O Si O O O Hf Hf O O O O Hf Hf O O Hf O O O Hf Hf O Hf O O O O O O Hf Hf Hf O Hf Hf O O O O O O O O O Hf Hf Hf O O O O Hf Hf O O O Hf O O Hf O Hf Hf O Hf O O O O Hf O O O O O Al Ba O O O Ba O O O O Al Ba O Al O Ba Al", "tags": "000111001000100001110011001000101100001100001110000111111100111110111110122111221122221221111121112222111211111111122221222222111121212122122222111111111111111111", "positions_angstrom": [[5.39, 8.342, 5.77], [2.246, 3.444, 5.853], [2.34, 6.485, 7.838], [3.688, 8.948, 10.779], [8.987, 2.602, 10.274], [5.779, 0.784, 12.055], [1.194, 2.421, 5.136], [0.856, 8.887, 6.352], [8.936, 4.025, 9.483], [4.861, 2.137, 6.468], [2.404, 6.354, 6.208], [0.125, 1.775, 7.461], [9.953, 8.972, 10.054], [1.341, 10.381, 5.914], [5.27, 7.155, 8.085], [6.27, 3.005, 6.48], [5.158, 4.375, 8.328], [2.963, 4.257, 9.741], [4.36, 1.264, 11.424], [7.596, 9.8, 13.237], [3.773, 2.955, 5.561], [7.704, 4.504, 8.364], [0.362, 9.353, 17.992], [8.159, 7.101, 12.297], [3.962, 6.274, 5.84], [1.108, 8.76, 7.949], [2.533, 8.302, 9.896], [6.443, 4.4, 7.333], [5.823, 9.786, 6.383], [7.312, 9.922, 5.794], [7.908, 10.497, 10.658], [1.628, 7.661, 5.613], [8.711, 5.582, 12.115], [7.82, 3.094, 13.817], [0.986, 2.712, 8.441], [5.941, 8.342, 8.941], [6.418, 5.698, 6.341], [5.719, 9.681, 8.012], [3.69, 0.052, 10.611], [0.657, 1.2, 12.247], [4.353, 1.982, 8.019], [0.433, 1.247, 5.957], [5.031, 0.62, 5.91], [8.786, 10.09, 6.347], [1.805, 1.591, 13.32], [5.154, 8.414, 10.357], [3.33, 8.558, 12.33], [1.553, 7.498, 8.851], [9.752, 8.802, 6.084], [9.444, 0.815, 5.495], [1.853, 4.984, 5.518], [4.14, 8.011, 13.666], [1.79, 4.974, 10.67], [7.386, 0.549, 12.076], [3.394, 1.642, 12.685], [5.536, 7.319, 13.128], [8.13, 9.72, 14.952], [4.673, 2.591, 10.516], [0.121, 3.906, 9.088], [8.699, 10.322, 7.962], [7.52, 8.299, 9.226], [8.763, 5.251, 10.529], [0.813, 3.851, 11.441], [1.057, 6.316, 9.956], [1.398, 1.836, 9.702], [2.088, 3.343, 7.452], [2.377, 5.472, 12.132], [8.609, 9.537, 9.446], [4.186, 3.294, 9.088], [8.098, 1.799, 12.791], [6.344, 2.973, 14.433], [5.295, 6.881, 6.483], [7.455, 0.268, 15.956], [7.773, 0.571, 23.86], [7.445, 9.321, 22.047], [7.401, 3.936, 18.418], [7.253, 0.6, 17.99], [0.836, 7.589, 20.234], [10.214, 0.576, 23.809], [4.917, 9.328, 21.85], [4.488, 9.149, 14.717], [2.167, 9.968, 18.914], [1.083, 4.071, 22.336], [2.522, 4.07, 23.862], [4.964, 7.576, 23.809], [8.919, 5.821, 23.436], [9.72, 9.786, 14.969], [7.773, 4.071, 23.864], [2.196, 2.321, 22.048], [10.28, 2.489, 19.536], [10.21, 5.879, 19.666], [0.459, 5.528, 17.817], [10.173, 4.145, 16.25], [6.189, 0.663, 20.164], [2.523, 0.57, 23.862], [7.519, 8.202, 15.033], [1.531, 8.015, 15.618], [8.86, 7.25, 19.403], [7.445, 2.323, 22.048], [3.668, 5.821, 23.437], [3.669, 9.32, 23.435], [6.333, 4.073, 22.337], [3.417, 2.9, 18.529], [2.271, 4.484, 18.258], [9.788, 8.95, 19.698], [2.195, 9.321, 22.047], [5.968, 3.982, 20.208], [5.96, 7.617, 20.192], [3.046, 5.486, 16.727], [0.998, 4.061, 20.133], [9.169, 3.238, 14.723], [6.065, 2.321, 18.058], [5.649, 9.84, 17.829], [6.105, 5.488, 18.106], [4.789, 2.186, 19.714], [1.082, 0.571, 22.336], [8.919, 2.322, 23.437], [10.214, 4.077, 23.806], [10.168, 2.328, 21.852], [8.926, 4.228, 19.737], [7.774, 7.571, 23.861], [1.083, 7.572, 22.334], [8.918, 9.321, 23.436], [2.523, 7.57, 23.86], [10.167, 9.33, 21.85], [10.167, 5.83, 21.85], [5.086, 9.405, 19.713], [2.499, 0.1, 17.124], [3.487, 8.496, 18.979], [5.105, 5.833, 19.777], [2.195, 5.82, 22.047], [1.004, 9.788, 15.986], [6.333, 7.571, 22.336], [3.644, 0.484, 19.871], [6.332, 0.571, 22.335], [8.221, 9.894, 19.109], [7.446, 5.82, 22.05], [10.214, 7.576, 23.806], [3.243, 5.634, 19.496], [3.668, 2.32, 23.438], [4.918, 2.327, 21.853], [4.963, 4.075, 23.808], [4.964, 0.573, 23.808], [4.917, 5.83, 21.852], [8.44, 4.638, 16.926], [1.038, 4.625, 13.196], [0.363, 8.319, 12.203], [7.724, 4.484, 12.849], [1.836, 0.488, 14.509], [0.898, 5.258, 14.966], [4.758, 4.599, 13.124], [1.707, 3.105, 13.88], [10.157, 5.684, 12.788], [8.621, 2.074, 18.464], [0.586, 2.958, 17.664], [2.137, 6.381, 15.545], [5.364, 7.482, 16.618], [0.703, 0.617, 20.06], [7.114, 7.976, 13.316], [3.448, 6.703, 14.357], [4.524, 1.033, 15.606], [0.17, 2.25, 10.917]]}, "structure_after_r2SCAN": {"cell_angstrom": [10.5, 10.5, 29.0], "elements": "O Si O Si O O O Si Si Si Si O O O O O O O Si O O O O O O O O Si Si O O O Si Si Si Si O O O O O Si O Si Si O O Si O O O Si Si Si O O Si O O O O O O O O O O Si Si O O Si O O O Hf Hf O O O O Hf Hf O O Hf O O O Hf Hf O Hf O O O O O O Hf Hf Hf O Hf Hf O O O O O O O O O Hf Hf Hf O O O O Hf Hf O O O Hf O O Hf O Hf Hf O Hf O O O O Hf O O O O O Al Ba O O O Ba O O O O Al Ba O Al O Ba Al", "tags": "000111001000100001110011001000101100001100001110000111111100111110111110122111221122221221111121112222111211111111122221222222111121212122122222111111111111111111", "positions_angstrom": [[5.39, 8.342, 5.77], [2.246, 3.444, 5.853], [2.34, 6.485, 7.838], [3.684, 9.033, 10.706], [8.965, 2.659, 10.269], [5.765, 0.842, 12.032], [1.194, 2.421, 5.136], [0.856, 8.887, 6.352], [8.941, 4.065, 9.462], [4.861, 2.137, 6.468], [2.404, 6.354, 6.208], [0.125, 1.775, 7.461], [9.936, 9.052, 10.087], [1.341, 10.381, 5.914], [5.27, 7.155, 8.085], [6.27, 3.005, 6.48], [5.158, 4.375, 8.328], [2.956, 4.262, 9.695], [4.366, 1.33, 11.366], [7.693, 9.934, 13.106], [3.773, 2.955, 5.561], [7.704, 4.504, 8.364], [0.441, 9.576, 17.792], [8.245, 7.233, 12.189], [3.962, 6.274, 5.84], [1.108, 8.76, 7.949], [2.534, 8.327, 9.871], [6.443, 4.4, 7.333], [5.823, 9.786, 6.383], [7.312, 9.922, 5.794], [7.849, 10.6, 10.558], [1.628, 7.661, 5.613], [8.787, 5.716, 12.021], [7.852, 3.246, 13.702], [0.986, 2.712, 8.441], [5.941, 8.342, 8.941], [6.418, 5.698, 6.341], [5.719, 9.681, 8.012], [3.72, 0.133, 10.505], [0.626, 1.259, 12.219], [4.353, 1.982, 8.019], [0.433, 1.247, 5.957], [5.031, 0.62, 5.91], [8.786, 10.09, 6.347], [1.806, 1.688, 13.238], [5.136, 8.439, 10.335], [3.328, 8.708, 12.265], [1.553, 7.498, 8.851], [9.752, 8.802, 6.084], [9.444, 0.815, 5.495], [1.853, 4.984, 5.518], [4.231, 8.187, 13.538], [1.804, 5.004, 10.622], [7.384, 0.675, 11.983], [3.367, 1.756, 12.57], [5.619, 7.516, 12.959], [8.25, 9.862, 14.783], [4.725, 2.653, 10.478], [0.121, 3.906, 9.088], [8.699, 10.322, 7.962], [7.52, 8.31, 9.237], [8.818, 5.34, 10.446], [0.831, 3.896, 11.407], [1.045, 6.33, 9.928], [1.392, 1.849, 9.706], [2.088, 3.343, 7.452], [2.438, 5.51, 12.054], [8.592, 9.57, 9.446], [4.179, 3.302, 9.062], [8.079, 1.938, 12.686], [6.372, 3.165, 14.314], [5.295, 6.881, 6.483], [7.628, 0.469, 15.75], [7.874, 0.832, 23.608], [7.545, 9.582, 21.794], [7.499, 4.189, 18.169], [7.369, 0.869, 17.751], [0.95, 7.854, 19.974], [10.314, 0.837, 23.557], [5.017, 9.588, 21.598], [4.592, 9.344, 14.558], [2.278, 10.137, 18.753], [1.183, 4.332, 22.083], [2.623, 4.33, 23.61], [5.064, 7.836, 23.556], [9.019, 6.082, 23.183], [9.843, 9.87, 14.762], [7.873, 4.332, 23.612], [2.296, 2.582, 21.795], [10.363, 2.728, 19.306], [10.312, 6.128, 19.416], [0.578, 5.736, 17.587], [10.262, 4.325, 16.067], [6.296, 0.935, 19.91], [2.624, 0.831, 23.609], [7.618, 8.357, 14.901], [1.634, 8.142, 15.417], [8.963, 7.503, 19.16], [7.546, 2.583, 21.796], [3.768, 6.081, 23.184], [3.769, 9.58, 23.183], [6.433, 4.333, 22.084], [3.521, 3.074, 18.246], [2.386, 4.67, 18.042], [9.865, 9.203, 19.482], [2.296, 9.582, 21.795], [6.074, 4.235, 19.959], [6.084, 7.867, 19.943], [3.203, 5.667, 16.546], [1.091, 4.302, 19.893], [9.213, 3.371, 14.584], [6.164, 2.57, 17.808], [5.776, 10.094, 17.588], [6.193, 5.719, 17.867], [4.894, 2.439, 19.464], [1.182, 0.832, 22.084], [9.019, 2.582, 23.185], [10.314, 4.337, 23.553], [10.268, 2.589, 21.599], [9.022, 4.482, 19.496], [7.874, 7.832, 23.609], [1.183, 7.832, 22.081], [9.019, 9.582, 23.184], [2.623, 7.83, 23.607], [10.267, 9.591, 21.598], [10.267, 6.091, 21.598], [5.214, 9.654, 19.468], [2.618, 0.212, 16.956], [3.634, 8.683, 18.778], [5.205, 6.083, 19.534], [2.296, 6.08, 21.795], [1.101, 9.898, 15.841], [6.433, 7.832, 22.083], [3.756, 0.713, 19.621], [6.432, 0.831, 22.083], [8.345, 10.211, 18.913], [7.546, 6.081, 21.797], [10.314, 7.837, 23.554], [3.352, 5.79, 19.303], [3.768, 2.581, 23.185], [5.018, 2.588, 21.601], [5.063, 4.336, 23.556], [5.064, 0.833, 23.555], [5.017, 6.09, 21.6], [8.543, 4.915, 16.697], [1.096, 4.714, 13.113], [0.41, 8.494, 12.251], [7.775, 4.631, 12.738], [1.929, 0.574, 14.393], [1.022, 5.408, 14.823], [4.905, 4.813, 12.871], [1.665, 3.177, 13.842], [10.226, 5.793, 12.704], [8.736, 2.351, 18.17], [0.711, 3.158, 17.46], [2.269, 6.525, 15.371], [5.432, 7.72, 16.44], [0.808, 0.858, 19.837], [7.201, 8.126, 13.186], [3.587, 6.854, 14.212], [4.558, 1.261, 15.458], [0.15, 2.307, 10.895]]}, "run_times": ["melt and quench of 2 cells with the learned potential PET-MAD, 64 runs (162 atoms): 2,515 to 5,271 s each on 4 vCPUs (AMD EPYC, Intel Xeon).", "r²SCAN relaxation, 128 runs (162 atoms): 84 to 915 s each on 16 vCPUs (AMD EPYC, Intel Xeon).", "HSE06 single point, 4 runs (162 atoms): 379 to 1,149 s each on 16 vCPUs (AMD EPYC, Intel Xeon)."]}